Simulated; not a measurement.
{"formula": "VO", "space_group": "Pmmn", "property": "relaxed structure and ground state", "method": {"name": "B3LYP", "program": "dft", "in_general": "The crystal is relaxed with density functional theory in a plane-wave PAW code, using B3LYP, a hybrid functional that was fitted to molecules, with a fifth of exact exchange, with spin. DFT starts from a learned potential's guess (PET-MAD or PET-OMat) where that lies near the starting structure, and from the starting structure too where the guess goes far. A few collinear magnetic orders are tried wherever a moment survives, and the relaxation keeps the starting symmetry unless such an order lowers it. All this is at 0 K, for perfectly ordered crystals, without zero-point energy, spin–orbit coupling, a Hubbard U or long-range dispersion forces. Here r²SCAN relaxes each crystal first and searches its magnetic orders. B3LYP then relaxes it again on a coarser k-mesh, and its energy is corrected to the usual mesh by the change that r²SCAN shows between the two. In HSE06, where we tested it, that leaves an error of about 2 meV per atom in an insulator, and up to 20 in a metal. Where both functionals give a crystal no moments and a gap of over 0.15 eV, and r²SCAN shows that the coarser mesh displaces its structure, that is corrected in the same way.", "caveats": ["Real VO has many of both its V and its O sites empty. This is the ideal structure, with none empty."]}, "structure": {"origin_choice": 2, "cell": {"a": 3.165, "b": 4.323, "c": 2.979}, "sites": [["V", "2a", 0.25, 0.25, 0.2142], ["O", "2b", 0.25, 0.75, 0.2801]], "relaxed_in": "B3LYP", "starting_structure": "a calculated one from the Materials Project", "before_relaxation": {"space_group": "Fm-3m", "cell": {"a": 4.419}, "sites": [["V", "4a", 0, 0, 0], ["O", "4b", 0.5, 0.5, 0.5]]}}, "values": {"volume_Å3_per_atom": 10.19, "density_g_per_cm3": 5.46, "band_gap_eV": 3.5, "least_direct_gap_eV": 3.73, "magnetic_order": "antiferromagnetic", "net_spin_moment_μB_per_formula_unit": 0.0, "largest_atomic_spin_moment_μB": 2.18}, "notes_on_the_results": {"notes": ["Relaxed VO: space group Pmmn, 4 atoms in the primitive cell, 10.19 Å³ per atom, 5.46 g/cm³", "The crystal began in space group Fm-3m with 2 atoms in the primitive cell, and lost some of that symmetry.", "Neighbours: V has 6 O (2 at 2.16, 2 at 2.17 and 2 at 2.18 Å) [VO₆ octahedron, angles 86 to 94°]. O has 6 V (2 at 2.16, 2 at 2.17 and 2 at 2.18 Å). The shortest V–V distance is 2.97 Å.", "Formation energy: −2.526 eV per atom, from bcc V (space group Im-3m) and O₂ molecules.", "Magnetism: antiferromagnetic, with no net moment. Spins are opposed in all of the V–V pairs at 2.97 Å and in none at 3.17 Å. The spins form (001) layers 1.3 to 1.7 Å apart, two up and two down. The pairs that O bridges at over 140° are V–O–V at 4.32 Å (170°), all parallel; and V–O–V at 4.35 Å (179°), all opposed. The moments within atomic spheres, whose radii are about 0.4 of each atom's shortest bond and so grow with it, are V ±2.18 μB. r²SCAN searched the magnetic orders from nine collinear starts, and its best with opposed spins was then relaxed in B3LYP, as were parallel spins. In B3LYP it lies 335 meV per V below them. In r²SCAN itself, the best order with opposed spins lies 455 meV per V below parallel spins.", "r²SCAN had relaxed the crystal to 9.72 Å³ per atom.", "Band gap (B3LYP): 3.50 eV, indirect. The least direct gap is 3.73 eV. That is in the zone of the magnetic cell, which is twice as large as the crystal's primitive cell and folds its bands. On this structure r²SCAN's gap is 1.54 eV, and its least direct gap is 1.91 eV."]}, "run_times": {"this_calculation": ["The learned potential PET-OMat, first guess at the structure, which DFT may not use (2 atoms): 6 s on 4 vCPUs (AMD EPYC).", "r²SCAN single point, 19 runs: from 1 s (2 atoms, 10×10×10 k-mesh, light settings) to 36 s (8 atoms, 432 k-points, spin-polarised) on 4 vCPUs (Intel Xeon), summing to 3.1 min.", "r²SCAN relaxation, 8 runs (spin-polarised): from 3 s (4 atoms, 196 k-points, 2 steps) to 44 s (2 atoms, 21×21×21 k-mesh, 5 steps) on 4 vCPUs (Intel Xeon), summing to 2.1 min.", "r²SCAN relaxation, 3 runs (8 atoms, spin-polarised): from 9 s (432 k-points, 3 steps) to 21 s (120 k-points, 7 steps) on 16 vCPUs (AMD EPYC), summing to 41 s.", "B3LYP single point, 4 runs (spin-polarised): from 5 s (2 atoms, 432 k-points) to 38 s (8 atoms, 108 k-points) on 16 vCPUs, summing to 84 s.", "PBEsol+U single point, 2 runs (spin-polarised): 1 s (2 atoms, 5×5×5 k-mesh) and 5 s (8 atoms, 32 k-points) on 4 vCPUs (Intel Xeon).", "B3LYP relaxation, 2 runs (spin-polarised, 5 steps): 68 s (2 atoms, 432 k-points) and 4.5 min (8 atoms, 108 k-points) on 16 vCPUs (Intel Xeon).", "r²SCAN single point with band energies (8 atoms, 480 k-points, bands at 151 k-points, spin-polarised): 11 s on 16 vCPUs (Intel Xeon).", "r²SCAN single point with band energies (8 atoms, 480 k-points, bands at 41 k-points, spin-polarised): 38 s on 4 vCPUs (Intel Xeon).", "B3LYP single point with band energies (8 atoms, 108 k-points, bands at 6 k-points, spin-polarised): 48 s on 16 vCPUs (Intel Xeon).", "Together these used 2.7 vCPU-hours."]}}